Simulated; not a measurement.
{"formula": "Sr3LaMn4O12", "space_group": "P-42m", "property": "relaxed structure and formation energy", "method": {"name": "r²SCAN+U (U = 1.7 eV on Mn)", "program": "dft", "known_error": "On oxides and halides with a U in our tests, it missed measured formation enthalpies by 0.03 eV per atom and volumes by 1% on average. Its competing phases and elements may have used any of our builds. Put on one zero, their energies agreed within 0.13 meV per atom in nine of ten, but about one magnetic run in fifty ended in another state."}, "notes": ["A learned potential took the relaxation's first steps, and DFT finished it. No distortion of lower symmetry was looked for, except any that an order of spins or orbitals brings, so the crystal may be unstable against one.", "The hull is built from a list of measured and predicted phases of these elements, in the same method. Most of those were relaxed by a learned potential and then loosely by DFT, which in a few left the potential's cell as it was.", "The energies of the metals with a U, and of O₂, F₂ and Cl₂, each have a shift that is fitted to measured formation enthalpies.", "The states at the Fermi level are averaged over about 0.1 eV.", "A label such as Sr1 counts that element's sites, in the structure's order.", "The formation energy is relative to fcc Sr (ferromagnetic in r²SCAN, unlike the real metal; the moments lower that metal by about 8 meV per Sr atom), double hcp La, Mn's fitted energy and O₂'s fitted energy.", "r²SCAN+U can choose the wrong magnetic order, or give one to a crystal that really has none."], "caution": "Some of these results are doubtful; see the notes after them.", "values": {"formation_energy_eV_per_atom": -2.666, "energy_above_hull_meV_per_atom": 10, "band_gap_eV": 0.0, "states_at_fermi_level_per_eV_per_atom": 0.1, "unenhanced_sommerfeld_coefficient_mJ_per_K2_per_mol_of_atoms": 0.24, "density_g_per_cm3": 5.99, "volume_Å3_per_atom": 11.29, "magnetic_order": "ferromagnetic", "kind_of_order_is_decided_in_this_method": false, "net_moment_μB_per_formula_unit": 13.0, "dimensions_of_bonding": 3, "is_polar": false, "nearest_neighbours_Å": {"Mn–O": 1.92, "La–O": 2.55, "Sr–O": 2.59}, "neighbours": {"Sr1 and Sr2": "12 O at 2.59 to 2.84 Å [SrO₁₂ cuboctahedron]", "Sr3": "12 O (4 at 2.64, 4 at 2.70 and 4 at 2.89 Å) [SrO₁₂ cuboctahedron]", "La": "12 O (4 at 2.55, 4 at 2.70 and 4 at 2.80 Å) [LaO₁₂ cuboctahedron]", "Mn": "6 O (5 at 1.92 and 1 at 1.95 Å) [MnO₆ octahedron]", "O1": "2 Mn at 1.95 Å (180° apart), 2 Sr at 2.70 Å and 2 La at 2.70 Å", "O2": "2 Mn at 1.92 Å (180° apart) and 4 Sr at 2.70 Å", "O3 and O4": "2 Mn at 1.92 Å (168 to 171° apart), 3 Sr at 2.59 to 2.89 Å and 1 La at 2.55 to 2.80 Å"}, "shortest_distances_of_other_pairs_Å": {"Sr–Mn": 3.31, "La–Mn": 3.33, "Sr–Sr": 3.82, "Sr–La": 3.82, "Mn–Mn": 3.82}, "lowest_mixture_of_other_formulas": [{"formula": "SrMnO3", "space_group": "C222_1", "share_of_atoms": 0.5, "formation_energy_eV_per_atom": -2.551, "structure_is_from": "the Materials Project"}, {"formula": "SrLaMn2O6", "space_group": "I-42m", "share_of_atoms": 0.5, "formation_energy_eV_per_atom": -2.801, "structure_is_from": "the Materials Project"}], "energy_above_that_mixture_meV_per_atom": 10}, "structure": {"cell": {"a": 5.404, "c": 7.729}, "sites": [["Sr", "1a", 0, 0, 0], ["Sr", "1b", 0.5, 0.5, 0.5], ["Sr", "1c", 0, 0, 0.5], ["La", "1d", 0.5, 0.5, 0], ["Mn", "4m", 0, 0.5, 0.2518], ["O", "2e", 0.5, 0, 0], ["O", "2f", 0.5, 0, 0.5], ["O", "4n", 0.2306, 0.2306, 0.2464], ["O", "4n", 0.2757, 0.2757, 0.7563]], "relaxed_in": "r²SCAN+U (U = 1.7 eV on Mn)", "before_relaxation": {"source": "a calculated one from the Alexandria database", "space_group": "P-42m", "cell": {"a": 5.461, "c": 7.929}, "sites": [["Sr", "1a", 0, 0, 0], ["Sr", "1b", 0.5, 0.5, 0.5], ["Sr", "1c", 0, 0, 0.5], ["La", "1d", 0.5, 0.5, 0], ["Mn", "4m", 0, 0.5, 0.2517], ["O", "2e", 0.5, 0, 0], ["O", "2f", 0.5, 0, 0.5], ["O", "4n", 0.2163, 0.2163, 0.2469], ["O", "4n", 0.2904, 0.2904, 0.7581]]}}, "notes_on_the_results": {"notes": ["Through its 12 O, Sr1 shares faces with 2 Sr, 4 La and 8 Mn, and corners with 12 Sr. Through its 12 O, Sr2 shares faces with 4 Sr, 2 La and 8 Mn, and corners with 12 Sr. Through its 12 O, Sr3 shares faces with 6 Sr and 8 Mn, and corners with 4 Sr and 8 La. Through its 12 O, La shares faces with 6 Sr and 8 Mn, and corners with 8 Sr and 4 La. Through its 6 O, Mn shares faces with 6 Sr and 2 La, and corners with 6 Mn (Mn–O–Mn 168 to 180°).", "Another structure of this formula, one from the Materials Project in space group Im-3m, lies 1 meV per atom below the crystal, which counts as a tie, and has nearly the same volume.", "The magnetic order is undecided, since the lowest states are too close to rank with confidence.", "Occupations of the d shells' natural orbitals, out of 1 for each spin, with U = 1.7 eV on Mn: Mn, majority 1.00, 0.99 × 2, 0.58, 0.54 and minority 0.27, 0.26, 0.13 × 2, 0.12.", "The electrons with a U may settle in several states, and this is the lowest that a search found in this cell.", "The crystal comes out as a metal with its U, which suits insulators: a U favours moments, and an order of charges or orbitals that would open a gap can be missed."]}, "run_times": {"relaxation_and_ground_state": ["The learned potential PET-OMat, first guess at the structure, which DFT may not use (20 atoms): 9 s on 4 vCPUs (AMD EPYC).", "r²SCAN+U single point, 17 runs (20 atoms, spin-polarised): from 16 s (36 k-points, light settings) to 39 s (96 k-points, light settings) on 4 vCPUs (AMD EPYC), summing to 7.5 min.", "r²SCAN+U single point, 9 runs (spin-polarised): from 16 s (40 atoms, 50 k-points, light settings) to 40 s (20 atoms, 392 k-points) on 16 vCPUs (AMD EPYC), summing to 3.4 min.", "r²SCAN+U search for the lowest filling of the orbitals, 2 runs (20 atoms, 18 k-points, spin-polarised, light settings): 17 to 42 s each on 4 vCPUs (AMD EPYC).", "r²SCAN+U relaxation, 6 runs (20 atoms, spin-polarised): from 38 s (245 k-points, 6 steps) to 75 s (245 k-points, 9 steps) on 16 vCPUs (AMD EPYC), summing to 5.4 min.", "r²SCAN+U single point (20 atoms, 96 k-points, light settings): 22 s on 4 vCPUs (AMD EPYC).", "r²SCAN+U single point with band energies, 2 runs (20 atoms, 392 k-points, spin-polarised): 26 s (bands at 13 k-points) and 49 s (bands at 100 k-points) on 16 vCPUs (AMD EPYC).", "Together these used 3.3 vCPU-hours."]}}